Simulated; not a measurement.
{"formula": "Cs2TlVF6", "space_group": "R-3m", "property": "effective masses", "method": {"name": "r²SCAN+U without spin–orbit coupling or phonons, as the bare bands' conductivity masses, averaged over each edge's carriers at 300 K", "program": "The DFT code and BoltzTraP2 26.3.1"}, "notes": ["A carrier's mass is the harmonic mean over directions.", "The distance to the next band is the least at one k-point, among the states within 0.1 eV of the edge.", "A density-of-states mass is that of one band with both spins which would hold as many carriers.", "The moments are held in their order, which a real crystal may have lost at 300 K. Another order, even of nearly the same energy, can halve or double a heavy mass.", "Values are capped at 50 mₑ. A heavier mass is only rough, and the interpolation's noise can make it far too light.", "These masses can depend strongly on the U, and with the same U two codes differed by a quarter in one of our tests. Real carriers in such a crystal may hop as small polarons, which are left out.", "Coordinates of k are in the reciprocal axes of the conventional cell.", "The remaining notes are on the crystal's structure and ground state.", "In our tests on five chlorides and bromides, the gap in r²SCAN with a U was up to 1.5 eV too narrow. We have tested no fluoride, whose gap may be several eV too narrow.", "r²SCAN+U can choose the wrong magnetic order, or give one to a crystal that really has none.", "With a U, an order of the d orbitals can distort a crystal far more than it really does."], "caution": "Some of these results are doubtful; see the notes after them.", "structure": {"cell": {"a": 6.513, "c": 16.058}, "sites": [["Cs", "6c", 0, 0, 0.249], ["Tl", "3a", 0, 0, 0], ["V", "3b", 0, 0, 0.5], ["F", "18h", 0.141, 0.859, 0.5702]], "relaxed_in": "r²SCAN+U (U = 1 eV on V)", "starting_structure": "a measured one from the Crystallography Open Database"}, "values": {"electron_mass_mₑ": "over 50", "electron_masses_by_direction_mₑ": {"in the ab plane": "over 50", "along c": "over 50"}, "electron_density_of_states_mass_mₑ": 16, "effective_density_of_conduction_states_at_300_K_per_cm3": 1.7e+21, "conduction_bottom_at": "zone-boundary point k = (0, 0, 1.5)", "distance_to_the_next_conduction_band_of_its_spin_eV": 1.58, "distance_to_the_conduction_bottom_of_the_other_spin_eV": 1.2, "hole_mass_mₑ": "over 50", "hole_masses_by_direction_mₑ": {"in the ab plane": "over 50", "along c": "over 50"}, "hole_density_of_states_mass_mₑ": 25, "effective_density_of_valence_states_at_300_K_per_cm3": 3.2e+21, "valence_top_at": "zone-boundary point k = (0, 0.5, 1)", "distance_to_the_next_valence_band_of_its_spin_eV": 0.0, "distance_to_the_valence_top_of_the_other_spin_eV": 1.95}, "ground_state": {"method": "r²SCAN+U", "program": "dft", "energy_above_hull_meV_per_atom": 0, "magnetic_order": "ferromagnetic", "kind_of_order_is_decided_in_this_method": false}, "notes_on_the_results": {"notes": ["Electrons, whose edge lies at the zone-boundary point k = (0, 0, 1.5): 120 mₑ in the ab plane and 280 along c, with a harmonic mean of 150. Their density-of-states mass, that of one band with both spins which would hold as many carriers as all their valleys do, is 16.4 mₑ. At the edge's own wavevector, the next band of its spin lies 1.72 eV higher. Among the states within 0.1 eV of the edge, that vertical distance falls to about 1.58 eV. The other spin's edge lies about 1.20 eV higher.", "Holes, whose edge lies at the zone-boundary point k = (0, 0.5, 1): 96 mₑ in the ab plane and 380 along c, with a harmonic mean of 130. Their density-of-states mass, that of one band with both spins which would hold as many carriers as all their valleys do, is 25.5 mₑ. At the edge's own wavevector, the next band of its spin lies 0.04 eV lower. Among the states within 0.1 eV of the edge, that vertical distance falls to zero. The other spin's edge lies about 1.95 eV lower.", "The gap of these bands, 1.87 eV, is well under HSE06's, 3.67, but HSE06 can overstate the gaps of such compounds, so either may be the nearer.", "The remaining notes are on the crystal's structure and ground state.", "The crystal's structure is within 0.1 Å of space group Fm-3m.", "The crystal's relaxation began in space group Fm-3m with 10 atoms in the primitive cell, and didn't keep that symmetry.", "The magnetic order is undecided, since the lowest states are too close to rank with confidence."], "on_the_method": {"known_error": "We have no test on magnets or on bands as narrow as its electrons' and holes', whose masses depend strongly on the functional and the U, and whose real carriers often hop as small polarons."}}, "run_times": {"this_property": ["r²SCAN+U single point with band energies, 4 runs (10 atoms, 6×6×6 k-mesh, spin-polarised): from 11 s (bands at 40 k-points) to 22 s (bands at 320 k-points) on 16 vCPUs (AMD EPYC), summing to 60 s.", "BoltzTraP2, band interpolation and Boltzmann transport (10 atoms, 3 bands, 40 irreducible k-points): 3 s on 4 vCPUs (AMD EPYC).", "Together these used 16 vCPU-minutes."]}}